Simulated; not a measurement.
{"defect": "a vacancy of O", "passivant": "H and F", "place": "0.7 Å into the monoclinic HfO₂ from interface 1, monoclinic HfO₂(001) under amorphous SiO₂", "stack": "monoclinic HfO₂(001) on amorphous SiO₂", "series": ["the passivants of one O vacancy (at O191, a vacancy of O) in a stack of monoclinic HfO₂(001) on amorphous SiO₂, by the passivant"], "model": "The clean cell has 267 atoms and is 11.5 × 11.6 Å in the plane. It repeats 13 Å of monoclinic HfO₂ and 14 Å of amorphous SiO₂, with no vacuum. The periodic stack has 13 Å of monoclinic HfO₂(001), at its own lattice, and 14 Å of amorphous SiO₂, with two abrupt interfaces and no hydrogen. The glass was melted and quenched between the crystal's faces, with springs to keep the crystal whole, on the learned potential NEP89, and then annealed on the learned potential PET-MAD, while a restraint kept the layers from polarising along the normal. This one was chosen from 8 that r²SCAN relaxed, by their energies, gaps, built-in fields and odd coordinations. r²SCAN aged it by keeping whichever of 377 local disturbances lowered it, and relaxed its atoms and its period. It is one model of many possible local structures.", "method": "Plane-wave PAW DFT in our DFT code, with waves that fade out about a cutoff of 510 eV and end at 561, the one k-point (¼, ¼, ¼) and 0.01 eV of Gaussian smearing. The meta-GGA r²SCAN and the screened hybrid HSE06 each relaxed all the atoms, at a fixed lattice. The learned potential PET-MAD, which knows no charge, relaxed 34 starts of the bare defect and 56 with the passivant, and proposed their forms. Rough neutral single points, and then the relaxed states' orbitals, suggested which charges could be stable with the Fermi level between about -0.5 and 6.9 eV on HSE06's scale below. No charge past ±4 was tried, nor past ±2 in a cell that differs from the clean one only by an O atom or an added H. r²SCAN relaxed the likeliest forms, and any that were built by rule, with the charge +2, +1 or 0 when bare and +2, +1 or 0 with the passivant. In each charge that the bare defect or the passivated one held, it also relaxed any new form among the lowest two that another learned potential found from those forms and 32 or more distortions. For the bare and the passivated defect that search had two rounds, whose starts and forms are counted together, repeats included. The second had more and other distortions, and handed up to twice as many forms to r²SCAN. HSE06 relaxed the lowest of them, and further starts. Each charge's lowest state was then solved again with a free spin and a search for lower electronic states. A charge counts only if it stays at the defect, and its periodic images are removed by this study's own solution of Komsa and Pasquarello's model for layered dielectrics. The single points are only of the charges that HSE06 holds. So small a cell can't show a shallow level. A layer's band edges are calculated apart, in the same functional on a k-mesh, and lined up by the potential at its inner atoms. They are the bulk material's, and lack a thin layer's confinement, though a monolayer's are those of the lone sheet. A crystal's have r²SCAN's shift from spin–orbit coupling, which nothing else has, and a glass's lie in the tails of its bands. No energy has vibrations or temperature.", "known_errors": "Against 10 measured activation energies of H₂'s reaction with dangling bonds and of the H's loss, with zero-point terms, HSE06 was 0.35 eV off on average (16% of their size). That missed our marks, but beat predicting no change between like cases. The others' mean misses were: HISS 0.36 eV (17%), r²SCAN 0.39 eV (18%). At the Si and Ge of a channel, its barriers counted from H₂ in the gas were on average 0.33 eV too low (21%), and its energies to free an H atom 0.48 eV too high (18%). Some of the measured barriers count from H₂ dissolved in the oxide, which could move that first error by 0.1 eV (6%) either way. Those are all in Si, SiGe, SiC or SiO₂, and no other material's, passivant's or step's energy was checked. r²SCAN's anharmonic X–H stretches were on average 2.6% from 12 measured ones, some of them on free surfaces. That failed our check, as it did no better between like cases than predicting no change. Against 10 measured levels of dangling bonds at Si and SiC under SiO₂, HSE06 was 0.58 eV off on average (28% of the gap). That failed our check, as it did no better between like cases than predicting no change. On Si its +1/0 levels were on average 0.31 eV too low (28%), and its 0/−1 levels 0.13 eV too high (12%). On SiC those of a C adatom over a second-layer C, which may not be the measured centre, were 2.01 eV too high (62%). Against 46 measured levels of main-group defects in bulk crystals, placed in the middle of such stacks' channels, HSE06 gave a value for 43, and was 0.13 eV off on average (7% of the gap). That missed our marks, but beat predicting no change between like cases. Against 24 measured levels of transition metals placed likewise, HSE06 was 0.18 eV off on average (13% of the gap). That passed our check. Against 9 measured levels in insulators, which are less surely assigned, HSE06 gave a value for 7, and was 0.54 eV off on average (8% of the insulator's calculated gap), mostly too low. That missed our marks, but beat predicting no change between like cases. Against 36 measured valence offsets at insulators, HSE06 was 0.73 eV off on average (36% of their size), mostly too low. That missed our marks, but beat predicting no change between like cases. HSE06's isotropic hyperfine couplings were a median of 22% from 9 measured ones. That missed our marks, but beat predicting no change between like cases. This stack's HSE06 barrier for holes from monoclinic HfO₂ into amorphous SiO₂, as a mean over its interfaces, is 0.44 eV (43%) under the median of 2 laboratories' measurements. A 4×4 k-mesh moved r²SCAN's formation energies of seven defects by up to 0.03 eV (about 1%) in a stack on Si that is 12 Å wide, and a Si vacancy's by 0.18 eV (about 5%) in one of 11 Å. The search for forms had one round unless the method says two, and it can miss a lower one, above all in a glass. After one round, a harder search put some charge over 0.1 eV lower in r²SCAN in 18 of 70 random defects, by 0.55 eV on average (19% of those formation energies) and up to 1.3. After two, a third round did so in 8 of 50 others, by 0.47 eV on average (23% of those formation energies) and up to 1.0. A state with fewer than two unpaired electrons had our DFT code's light search for lower electronic states, and its standard one lowered none of 180 such states. In 139 defects, VASP's r²SCAN levels on the same structures differed by 0.02 eV on average (0.8% of the first layer's HSE06 gap). In 73 cases drawn at random, a wider search from another seed found a passivated form over 0.1 eV lower in r²SCAN for 21, by up to 3.44 eV (74% of its binding energy). In 69 cases, VASP's r²SCAN binding energy on the same structures differed by 0.03 eV on average (0.5%).", "conventions": "Edges, levels and orbitals count from each functional's own valence edge of monoclinic HfO₂, where that layer comes nearest to the bare defect. A built-in field makes that edge vary with depth, which moves any energy that changes the charge. A binding energy is what it takes to remove the passivant, and a reaction energy is negative where passivation gives energy off. An energy at an edge or at mid-gap has the Fermi level there in monoclinic HfO₂, and each defect in its lowest held charge. Atoms keep their numbers in the clean stack, added ones follow those, and z runs across the layers. Each near atom is at its periodic image nearest the defect, so a bond may cross the cell's edge. An IAO charge is an atom's charge in our DFT code's intrinsic atomic orbitals.", "band_edges_eV": {"HSE06": {"monoclinic HfO₂": {"valence": 0.0, "conduction": 5.68}, "amorphous SiO₂": {"valence": -0.54, "conduction": 6.93}}, "HISS": {"monoclinic HfO₂": {"valence": 0.0, "conduction": 6.51}, "amorphous SiO₂": {"valence": -0.62, "conduction": 7.92}}, "TASK": {"monoclinic HfO₂": {"valence": 0.0, "conduction": 5.51}, "amorphous SiO₂": {"valence": -0.47, "conduction": 8.02}}, "r²SCAN": {"monoclinic HfO₂": {"valence": 0.0, "conduction": 4.58}, "amorphous SiO₂": {"valence": -0.45, "conduction": 5.91}}, "G₀W₀ from HSE06, in the bulk crystal, on HSE06's scale, with no like correction to the defect's levels": {"known_error": "G₀W₀'s edges aren't shown to be better than the hybrids'. It has no vertex terms or vibrations, its gap of Si is 1.41 eV, or 26% over the 1.12 measured at room temperature, and a start from r²SCAN made seven crystals' gaps 6 to 15% narrower.", "monoclinic HfO₂": {"valence": -0.84, "conduction": 5.76}}}, "binding_energy_eV": {"against a free H atom and a free F atom": {"with both in charge +2": {"HSE06": 8.14, "HISS": 8.52, "r²SCAN": 8.4}, "with both in charge +1": {"HSE06": 6.96, "HISS": 7.12, "r²SCAN": 7.23}, "with both in charge 0": {"HSE06": 9.29, "HISS": 9.5, "r²SCAN": 9.74}, "at the valence edge": {"HSE06": 8.14, "HISS": 8.52, "r²SCAN": 8.4}, "at mid-gap": {"HSE06": 8.14, "HISS": 8.52, "r²SCAN": 8.4}, "at the conduction edge": {"HSE06": 9.29, "HISS": 9.5, "r²SCAN": 9.74}}}, "reaction_energy_at_mid-gap_eV": {"exchanging atoms with H₂ molecules and F₂ molecules": {"HSE06": -5.1, "HISS": -5.61, "r²SCAN": -5.21}, "from HF": {"HSE06": -2.19, "HISS": -2.57, "r²SCAN": -2.39}}, "effect on the gap of monoclinic HfO₂": {"bare, it has a deep level in the gap; with the passivant, it has a deep level in the gap": ["HSE06", "HISS", "TASK", "r²SCAN"]}, "lowest_held_charges_as_the_Fermi_level_rises_through_that_gap": {"bare": {"HSE06": ["+2", "+1", "0"], "HISS": ["+2", "+1", "0"], "TASK": ["+2", "+1", "0"], "r²SCAN": ["+2", "+1", "0"]}, "passivated": {"HSE06": ["+2", "0"], "HISS": ["+2", "0"], "TASK": ["+2", "0"], "r²SCAN": ["+2", "0"]}}, "charge_transition_levels_eV": {"bare": {"+2/+1": {"HSE06": 3.91, "HISS": 4.47, "TASK": 3.54, "r²SCAN": 3.13}, "+1/0": {"HSE06": 4.51, "HISS": 5.15, "TASK": 4.19, "r²SCAN": 3.8}}, "passivated": {"+2/+1, which are never the lowest together in HSE06": {"HSE06": 5.09, "HISS": 5.86, "TASK": 4.6, "r²SCAN": 4.3}, "+2/0": {"HSE06": 3.64, "HISS": 4.32, "TASK": 2.92, "r²SCAN": 2.79}, "+1/0, which are never the lowest together in HSE06": {"HSE06": 2.18, "HISS": 2.77, "TASK": 1.24, "r²SCAN": 1.28}}}, "agreement_of_the_functionals": {"spread_of_the_binding_energy_at_mid-gap": "0.38 eV, or 5% of HSE06's binding energy", "all_give_the_reaction_with_the_elements_one_sign": true}, "bare_at_mid-gap_in_HSE06": [{"charge": "+2", "net_spin_moment_mu_B": 0, "atoms": [{"atom": "Hf44", "bonds_angstrom": {"O121": 2.043, "O104": 2.046, "O97": 2.054, "O118": 2.08, "O135": 2.115, "O149": 2.172}, "iao_charge": 1.58, "iao_charge_in_the_clean_stack": 1.54}, {"atom": "Hf49", "bonds_angstrom": {"O124": 1.923, "O141": 2.015, "O114": 2.037, "O108": 2.096, "O244": 2.182}, "iao_charge": 1.6, "iao_charge_in_the_clean_stack": 1.58}], "distances_across_the_defect_angstrom": {"Hf44–Hf49": 4.09}, "largest_move_of_a_host_atom_angstrom": {"within 5 Å": 0.47, "beyond": 0.18}, "localised_orbitals": [{"eV": 4.91, "spin": "both", "filling": 0.0, "share_on_the_near_atoms": 0.74, "largest_shares": {"Hf49": 0.26, "Hf44": 0.17, "O244": 0.06, "O149": 0.05}}], "included_correction_for_periodic_images_eV": 0.22}], "passivated_in_HSE06": [{"charge": "+2", "net_spin_moment_mu_B": 0, "atoms": [{"atom": "H268", "bonds_angstrom": {"O149": 0.959}, "iao_charge": 0.41}, {"atom": "F269", "bonds_angstrom": {"Hf49": 2.071, "Hf44": 2.091}, "bond_angles_degrees": [135.9], "iao_charge": -0.47}, {"atom": "Hf44", "bonds_angstrom": {"O121": 2.05, "F269": 2.091, "O97": 2.1, "O149": 2.101, "O118": 2.108, "O104": 2.128, "O135": 2.146}, "iao_charge": 1.59, "iao_charge_in_the_clean_stack": 1.54}, {"atom": "Hf49", "bonds_angstrom": {"O124": 1.984, "O114": 2.027, "O141": 2.055, "F269": 2.071, "O244": 2.165, "O108": 2.218}, "iao_charge": 1.65, "iao_charge_in_the_clean_stack": 1.58}, {"atom": "Hf41", "bonds_angstrom": {"O265": 2.0, "O105": 2.023, "O130": 2.064, "O145": 2.14, "O94": 2.147, "O116": 2.152}, "iao_charge": 1.58, "iao_charge_in_the_clean_stack": 1.59}, {"atom": "O227", "bonds_angstrom": {"Si152": 1.591, "Hf46": 2.046}, "bond_angles_degrees": [135.8], "iao_charge": -0.88, "iao_charge_in_the_clean_stack": -0.88}, {"atom": "O149", "bonds_angstrom": {"H268": 0.959, "Hf44": 2.101, "Hf46": 2.17}, "bond_angles_degrees": [107.4, 123.7, 127.6], "iao_charge": -0.76, "iao_charge_in_the_clean_stack": -0.86}, {"atom": "Si161", "bonds_angstrom": {"O211": 1.593, "O249": 1.604, "O267": 1.617, "O146": 1.659}, "bond_angles_degrees": [93.0, 105.3, 107.8, 108.1, 114.0, 127.8], "iao_charge": 1.78, "iao_charge_in_the_clean_stack": 1.78}], "distances_across_the_defect_angstrom": {"Hf44–Hf49": 3.86}, "new_bonds_angstrom": {"Hf44–F269": 2.09, "Hf45–O146": 2.61, "Hf46–O94": 2.43, "Hf49–F269": 2.07, "O133–Si171": 2.0, "O149–H268": 0.96, "Si161–O249": 1.6}, "broken_bonds_angstrom": {"Hf41–O227": 3.27, "O149–Si161": 3.15}, "largest_move_of_a_host_atom_angstrom": {"within 5 Å": 1.21, "beyond": 1.32}, "included_correction_for_periodic_images_eV": 0.24, "near_atoms_angstrom": {"F269": [1.51, -0.15, -0.57], "O149": [-0.39, 1.69, -0.15], "O249": [-1.46, -0.94, -0.13], "Si161": [-1.08, -0.94, 1.43], "H268": [-0.4, 1.86, 0.79], "O267": [-0.24, 0.17, 2.25], "Hf46": [-2.02, 0.71, -1.21], "O146": [-0.04, -2.23, 1.26], "Hf44": [1.26, 1.73, -1.46], "O118": [-0.54, 1.37, -2.49], "O124": [0.91, -2.38, -1.66], "O227": [-2.86, 1.46, 0.5], "Hf49": [2.67, -1.82, -0.95], "O211": [-2.39, -1.28, 2.27], "O97": [1.68, 0.57, -3.15], "O135": [1.59, 3.36, -0.1], "O244": [3.95, -0.55, 0.26], "Si189": [3.74, 0.66, 1.35], "O122": [-3.72, -0.25, -1.64], "O121": [3.28, 1.93, -1.72], "O104": [0.92, 3.52, -2.57], "O248": [3.83, 2.22, 0.74], "O141": [2.81, -3.53, 0.18], "O94": [-2.89, 2.5, -2.59], "O114": [3.94, -0.97, -2.28], "O130": [-1.31, 4.29, -1.67], "Si152": [-4.33, 1.87, 0.96], "O108": [3.21, -3.41, -2.4], "Hf41": [-3.34, 4.15, -1.3], "O233": [-5.45, 0.97, 0.13], "O237": [-4.67, 1.99, 2.54], "O145": [-4.65, 3.25, 0.14], "O265": [-3.2, 5.42, 0.24], "O116": [-5.18, 3.71, -2.32], "O105": [-3.57, 5.75, -2.52]}}, {"charge": "+1", "net_spin_moment_mu_B": 1, "atoms": [{"atom": "H268", "bonds_angstrom": {"O149": 0.965}, "iao_charge": 0.43}, {"atom": "F269", "bonds_angstrom": {"Hf49": 2.066, "Hf44": 2.082}, "bond_angles_degrees": [140.1], "iao_charge": -0.47}, {"atom": "Hf44", "bonds_angstrom": {"O121": 2.054, "F269": 2.082, "O118": 2.109, "O135": 2.115, "O104": 2.122, "O97": 2.139, "O149": 2.634}, "iao_charge": 1.39, "iao_charge_in_the_clean_stack": 1.54}, {"atom": "Hf49", "bonds_angstrom": {"O124": 1.965, "O114": 2.031, "O141": 2.041, "F269": 2.066, "O108": 2.231, "O244": 2.241}, "iao_charge": 1.65, "iao_charge_in_the_clean_stack": 1.58}, {"atom": "Hf50", "bonds_angstrom": {"O266": 1.96, "O130": 2.082, "O135": 2.116, "O111": 2.21, "O104": 2.259, "O133": 2.28, "O255": 2.623}, "iao_charge": 1.42, "iao_charge_in_the_clean_stack": 1.61}], "distances_across_the_defect_angstrom": {"Hf44–Hf49": 3.9}, "new_bonds_angstrom": {"Hf44–F269": 2.08, "Hf49–F269": 2.07, "O149–H268": 0.97, "Si161–O249": 1.78}, "largest_move_of_a_host_atom_angstrom": {"within 5 Å": 0.61, "beyond": 0.68}, "hirshfeld_spins": {"Hf44": 0.36, "Hf50": 0.31}, "hyperfine_couplings_MHz": [{"atom": "Hf50", "isotope": "Hf-177", "isotropic": 28.1, "principal_values": [17.0, 27.0, 40.4]}, {"atom": "Hf44", "isotope": "Hf-177", "isotropic": -23.8, "principal_values": [-40.0, -31.4, 0.0]}, {"atom": "O135", "isotope": "O-17", "isotropic": -17.4, "principal_values": [-24.2, -14.3, -13.7]}, {"atom": "O130", "isotope": "O-17", "isotropic": -3.8, "principal_values": [-12.6, 0.3, 0.7]}], "localised_orbitals": [{"eV": 4.13, "spin": "up", "filling": 1.0, "share_on_the_near_atoms": 0.5, "largest_shares": {"Hf44": 0.29, "Hf50": 0.24, "O135": 0.09, "O104": 0.07}}], "included_correction_for_periodic_images_eV": 0.07}, {"charge": "0", "net_spin_moment_mu_B": 0, "atoms": [{"atom": "H268", "bonds_angstrom": {"Si152": 1.533, "Hf46": 2.394}, "bond_angles_degrees": [102.1], "iao_charge": -0.23}, {"atom": "F269", "bonds_angstrom": {"Hf49": 2.049, "Hf44": 2.058}, "bond_angles_degrees": [143.1], "iao_charge": -0.45}, {"atom": "Hf44", "bonds_angstrom": {"F269": 2.058, "O121": 2.074, "O118": 2.082, "O97": 2.087, "O135": 2.119, "O104": 2.16, "O149": 2.304}, "iao_charge": 1.62, "iao_charge_in_the_clean_stack": 1.54}, {"atom": "Hf49", "bonds_angstrom": {"O124": 1.978, "O114": 2.032, "O141": 2.035, "F269": 2.049, "O108": 2.185, "O244": 2.201}, "iao_charge": 1.63, "iao_charge_in_the_clean_stack": 1.58}], "distances_across_the_defect_angstrom": {"Hf44–Hf49": 3.9}, "new_bonds_angstrom": {"Hf44–F269": 2.06, "Hf46–H268": 2.39, "Hf49–F269": 2.05, "Si152–H268": 1.53}, "largest_move_of_a_host_atom_angstrom": {"within 5 Å": 0.37, "beyond": 0.11}, "localised_orbitals": [{"eV": 0.58, "spin": "both", "filling": 1.0, "share_on_the_near_atoms": 0.87, "largest_shares": {"H268": 0.4, "O237": 0.14, "O227": 0.12, "O233": 0.07}}], "included_correction_for_periodic_images_eV": 0.0}], "hydrogen's_vibrations_in_r²SCAN": {"charge": "+2", "stretches_with_only_that_bond's_atoms_moving_per_cm": [{"bond": "O149–H268", "length_angstrom": 0.962, "with_H": {"harmonic": 3810, "anharmonic_fundamental": 3643}, "with_D": {"harmonic": 2774, "anharmonic_fundamental": 2684}}]}, "higher_forms_with_the_passivant": {"charge +2": {"r²SCAN": [{"eV_higher": 0.06, "net_spin_moment_mu_B": 0, "new_bonds_angstrom": {"Hf44–F269": 2.05, "Hf49–F269": 2.1, "O149–H268": 0.97, "Si161–O249": 1.78}}, {"eV_higher": 0.54, "net_spin_moment_mu_B": 0, "new_bonds_angstrom": {"Hf44–F269": 2.11, "Hf49–F269": 2.06, "O244–H268": 0.98}}, {"eV_higher": 0.73, "net_spin_moment_mu_B": 0, "new_bonds_angstrom": {"Hf41–O149": 2.23, "Hf44–F269": 2.06, "Hf45–O146": 2.58, "Hf46–O94": 2.54, "Hf49–F269": 2.17, "O133–Si171": 2.02, "O149–H268": 0.96, "Si161–O249": 1.61}, "broken_bonds_angstrom": {"Hf41–O227": 3.82, "Hf44–O149": 3.45, "O149–Si161": 4.07}}, {"eV_higher": 1.05, "net_spin_moment_mu_B": 0, "new_bonds_angstrom": {"Hf44–F269": 2.05, "Hf49–F269": 2.06, "O135–H268": 0.98}}]}, "charge +1": {"r²SCAN": [{"eV_higher": 0.1, "net_spin_moment_mu_B": 1, "new_bonds_angstrom": {"Hf44–F269": 2.06, "Hf49–F269": 2.05}}, {"eV_higher": 0.13, "net_spin_moment_mu_B": 1, "new_bonds_angstrom": {"Hf42–H268": 2.39, "Hf44–F269": 2.06, "Hf49–F269": 2.05}}]}, "charge 0": {"r²SCAN": [{"eV_higher": 0.29, "net_spin_moment_mu_B": 0, "new_bonds_angstrom": {"Hf44–F269": 2.08, "Hf45–O146": 2.73, "Hf46–O211": 2.37, "Hf49–O146": 2.47, "Hf49–F269": 2.06, "O133–Si171": 1.92, "O146–Si157": 1.92, "O149–H268": 0.96, "Si152–O211": 1.79, "Si161–Si163": 2.26, "Si161–O249": 1.68}, "broken_bonds_angstrom": {"O146–Si161": 3.51, "O149–Si161": 3.05, "Si163–O211": 3.48}}, {"eV_higher": 0.87, "net_spin_moment_mu_B": 0, "new_bonds_angstrom": {"Hf44–F269": 2.09, "Hf45–O146": 2.6, "Hf46–H268": 2.37, "Hf49–O146": 2.63, "Hf49–F269": 2.02, "O133–Si171": 1.91, "O146–Si157": 1.9, "Si161–O249": 1.66, "Si161–H268": 1.45}, "broken_bonds_angstrom": {"O146–Si161": 3.34, "O149–Si161": 2.66}}, {"eV_higher": 1.22, "net_spin_moment_mu_B": 0, "new_bonds_angstrom": {"Hf44–F269": 2.04, "Hf45–O146": 2.68, "Hf46–H268": 1.99, "Hf49–F269": 1.99, "O133–Si171": 1.98, "Si161–O249": 1.78, "Si161–H268": 1.57}}, {"eV_higher": 2.86, "net_spin_moment_mu_B": 0, "new_bonds_angstrom": {"Hf44–F269": 2.05, "Hf49–F269": 2.07, "O149–H268": 0.97, "Si161–O249": 1.71}, "broken_bonds_angstrom": {"Hf41–O227": 3.22}}, {"eV_higher": 3.19, "net_spin_moment_mu_B": 0, "new_bonds_angstrom": {"Hf31–O130": 2.57, "Hf44–F269": 2.07, "Hf45–O146": 2.83, "Hf46–O94": 2.41, "Hf49–F269": 2.08, "O149–H268": 0.97, "Si161–O249": 1.72}}, {"eV_higher": 3.8, "net_spin_moment_mu_B": 0, "new_bonds_angstrom": {"Hf44–F269": 2.12, "Hf49–F269": 2.06, "O244–H268": 0.99}}]}}, "run_times": ["r²SCAN relaxation in our DFT code, 4 runs (266 to 267 atoms): 122 to 332 s each on 16 vCPUs (AMD EPYC).", "search of the defect's forms with the learned potential PET-MAD, 4 runs (266 to 268 atoms): 150 to 808 s each on 16 vCPUs (AMD EPYC, Intel Xeon).", "r²SCAN single point with a search for lower states in our DFT code, 4 runs (266 to 267 atoms): 174 to 376 s each on 32 vCPUs (AMD EPYC).", "r²SCAN rough single points on the proposed forms in our DFT code, 6 runs (266 to 268 atoms): 48 to 348 s each on 16 vCPUs (AMD EPYC, AMD EPYC 9755, Intel Xeon).", "relaxations with a learned potential, and not DFT, 12 runs (266 to 268 atoms): 7 to 18 s each on one shared H100.", "HSE06 relaxation in our DFT code, 4 runs (266 to 267 atoms): 339 to 890 s each on 32 vCPUs (AMD EPYC).", "HSE06 single point with a search for lower states in our DFT code, 3 runs (266 to 267 atoms): 61 to 67 s each on one H200.", "HSE06 single point with a search for lower states in our DFT code, 4 runs (266 to 268 atoms): 64 to 79 s each on one H100.", "HISS single point with a search for lower states in our DFT code, 3 runs (266 to 267 atoms): 87 to 106 s each on one H200.", "HISS single point with a search for lower states in our DFT code, 4 runs (266 to 268 atoms): 79 to 119 s each on one H100.", "TASK single point with a search for lower states in our DFT code, 3 runs (266 atoms): 181 to 414 s each on 32 vCPUs (AMD EPYC).", "TASK single point with a search for lower states in our DFT code (267 atoms): 20 s on one H200.", "r²SCAN relaxation in our DFT code, 24 runs (267 to 268 atoms): 16 to 50 s each on one H100.", "r²SCAN single point with a search for lower states in our DFT code, 4 runs (268 atoms): 19 to 27 s each on one H100.", "HSE06 relaxation in our DFT code, 5 runs (268 atoms): 21 to 62 s each on one H100.", "TASK single point with a search for lower states in our DFT code, 3 runs (268 atoms): 21 to 23 s each on one H100.", "r²SCAN displacements of hydrogen in our DFT code (268 atoms): 771 s on 16 vCPUs (AMD EPYC 9755)."]}